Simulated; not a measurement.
{"formula": "Ba3V4O13", "space_group": "C2/c", "property": "the electronic and static permittivities, Born charges and optical vibrations at Γ", "method": {"name": "the dielectric response, starting from the crystal as relaxed in PBE+U (U = 2.4 eV on V)", "program": "our DFT code", "run_in": "PBE+U", "as_run": ["Our DFT code calculated the response to a field and the vibrations at Γ by perturbation theory in PBE+U, for the relaxed crystal."], "by_quantity": ["birefringence: PBE+U, of the electrons alone, at long wavelengths; in size", "refractive index: PBE+U, of the electrons alone, at long wavelengths"], "in_general": "Perturbation theory gives the electronic permittivity and, except in most magnets, the Born charges. Where it can't take the ground state's functional, another stands in. Harmonic vibrations give the ions' part. Against measurements, r²SCAN's electronic permittivity was typically 5% off (HSE06's 2%), at worst 31% high or 66% low, and the top frequency 3%. Across 120 crystals, r²SCAN's static permittivity was typically 4% off below 20, and 21% above. Our DFT code gives the electrons' response and force constants. A repeat uses VASP. Our own scripts take slopes where runs give only forces or Berry phases, impose symmetry and sum rules, find the modes, and apply Gonze and Lee's formulas."}, "notes": ["Our DFT code calculated the response to a field and the vibrations at Γ by perturbation theory in PBE+U, for the relaxed crystal."], "values": {"electronic_permittivity": 3.41, "static_permittivity": 11.3, "refractive_index": 1.848, "birefringence": 0.052, "lowest_optical_vibration_at_Γ_in_cm⁻¹": 38, "highest_vibration_at_Γ_without_the_longitudinal_shift_in_cm⁻¹": 931, "highest_vibration_at_Γ_with_the_longitudinal_shift_in_cm⁻¹": 950}, "structure": {"cell": {"a": 15.917, "b": 9.056, "c": 10.394, "beta": 109.61}, "sites": [["Ba", "4e", 0, 0.0957, 0.25], ["Ba", "8f", 0.201, 0.1807, 0.6862], ["V", "8f", 0.0876, 0.1949, -0.008], ["V", "8f", 0.1092, 0.4724, 0.3582], ["O", "4e", 0, 0.4111, 0.25], ["O", "8f", 0.0217, 0.1569, 0.5428], ["O", "8f", 0.1022, 0.3933, -0.0234], ["O", "8f", 0.1262, 0.1003, 0.8817], ["O", "8f", 0.1427, 0.1448, 0.1563], ["O", "8f", 0.1631, 0.3217, 0.4359], ["O", "8f", 0.1666, 0.4609, 0.7639]], "relaxed_in": "PBE+U (U = 2.4 eV on V)", "starting_structure": "a measured one from the Crystallography Open Database"}, "notes_on_the_results": {"notes": ["Electronic permittivity ε∞, with the ions held: 3.50 along b, and from 3.31 to 3.44 in the plane of a and c, with a mean of 3.41. Well below the gap and above the vibrations, the mean gives a refractive index of 1.848, and the birefringence is 0.052.", "Born charges in e, as means over directions, with their range over an element's sites: Ba +2.74 to +3.06, V +3.32 to +3.66, O −2.07 to −1.51.", "Static permittivity, with the ions free and the cell held: 12.4 along b, and from 9.98 to 11.4 in the plane of a and c, with a mean of 11.3. Of the 7.86 that the ions add to the mean, 1.20 comes from the vibration at 101 cm⁻¹ (kinetic energy 54% O, 25% Ba and 21% V), 1.16 from that at 128 cm⁻¹ (47% Ba, 34% O and 19% V) and 0.77 from that at 66 cm⁻¹ (62% Ba, 27% O and 12% V). The lowest vibration that adds 0.1 or more is at 46 cm⁻¹ (44% Ba, 33% O and 23% V), and adds 0.71. The polar vibrations' mean frequency, weighted by what each adds and taken over inverse squares, is 83 cm⁻¹.", "Optical vibrations at Γ, without the longitudinal shift, run from 38 to 931 cm⁻¹, and number 117. The lowest one's kinetic energy is 42% Ba, 39% O and 20% V, and the highest one's 83% O and 17% V. With the field that a long polar wave brings, the highest frequency in any direction is 950 cm⁻¹, and that vibration's kinetic energy is 75% O and 25% V."]}, "run_times": {"this_calculation": ["Our DFT code, PBE+U DFPT Γ-point phonons, permittivity and Born charges with their ground state (40 atoms, 18 k-points): 35 min on 16 vCPUs (AMD EPYC)."]}}